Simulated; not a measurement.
{"formula": "Zr3Sn2Se8", "space_group": "C2/m", "property": "point defect", "of": {"defect": "Zr vacancy", "site": ["Zr", "2a", 0, 0, 0]}, "method": {"name": "r²SCAN+rVV10 supercell at one k-point, searched from several starting structures in PBEsol, corrected for its size, and set against HSE06's band edges", "program": "VASP 6.6.1, with our DFT code for the band edges and the permittivity, and pydefect 0.10.1 for the correction"}, "notes": ["Charges from +4 to −4 were calculated, in a supercell of 52 atoms whose images lie 10.2 Å apart. There, at one mean-value k-point, away from Γ, VASP relaxed 42 defect structures with PBEsol, and then, with r²SCAN+rVV10, the best at each charge that the defect held. A relaxation stops, often at its first step in the second functional, once it is predicted to gain under 4 meV more in the first or 8 meV in the second, and that gain is counted. One that runs out of steps may have up to 50 meV left. The size correction (after Kumagai and Oba) uses a static permittivity of 35 to 97 by axis. Of two sites it is on the one that is lowest at a charge of −4, by 0.60 eV in PBEsol. Its other charges were started only there, and on another site its levels may differ."], "caution": "Some of these results are doubtful; see the notes after them.", "structure": {"cell": {"a": 14.494, "b": 7.68, "c": 6.749, "beta": 107.25}, "sites": [["Zr", "2a", 0, 0, 0], ["Zr", "4h", 0, 0.2623, 0.5], ["Sn", "4i", 0.2513, 0, 0.8341], ["Se", "4i", 0.1093, 0, 0.3982], ["Se", "4i", 0.3835, 0, 0.5614], ["Se", "8j", 0.1119, 0.2426, 0.9013]], "relaxed_in": "r²SCAN+rVV10", "starting_structure": "a calculated one from the Alexandria database"}, "values": {"host_band_gap_eV": 0.9, "stable_charges": [1, 0, -2, -4], "further_charges_may_be_stable": true, "transition_levels": [{"charges": "+1/0", "above_valence_band_eV": 0.01, "below_conduction_band_eV": 0.89}, {"charges": "0/-2", "above_valence_band_eV": 0.07, "below_conduction_band_eV": 0.82}, {"charges": "-2/-4", "above_valence_band_eV": 0.07, "below_conduction_band_eV": 0.82}], "formation_energy_with_fermi_level_at_valence_band_top_eV": {"+4": 2.48, "+2": 2.2, "+1": 2.15, "0": 2.17, "-2": 2.31, "-4": 2.46}, "formation_energy_with_fermi_level_in_mid_gap_eV": 0.67, "growth_for_these_energies": {"favours_the_defect": "most", "chemical_potentials_from_elements_at_0_K_eV": {"Zr": -3.98}, "in_equilibrium_with": ["the phases into which the crystal would decompose, in its place", "solid ZrSe₂ from the Materials Project", "solid ZrSnSe₃ (structure by analogy)", "solid SnSe₂ from the Materials Project"]}, "opposite_growth": {"chemical_potentials_from_elements_at_0_K_eV": {"Zr": -2.77}, "in_equilibrium_with": ["the phases into which the crystal would decompose, in its place", "elemental Sn", "solid ZrSe₂ from the Materials Project", "solid ZrSnSe₃ (structure by analogy)"], "adds_to_formation_energy_eV": 1.21}, "unpaired_electrons": {"+1": 1, "0": 0, "-2": 0, "-4": 0}}, "ground_state": {"method": "r²SCAN+rVV10", "program": "our DFT code", "energy_above_hull_meV_per_atom": 82, "magnetic_order": "none"}, "notes_on_the_results": {"notes": ["Aligned by the mean electrostatic potential, HSE06's valence-band top lies 0.14 eV below r²SCAN+rVV10's, and its conduction-band bottom 0.17 eV above r²SCAN+rVV10's, whose gap is 0.59 eV with the supercell's settings. These values leave out spin–orbit coupling, which hardly changes the ground state's gap. Unless it is said below, a deep level stays put while those edges move, so its depth changes by that edge's shift.", "The level (0/−2) is where those two charges cross, but the charge −1 may be stable between them, since its hole might trap itself in so polar a crystal, and no distortion that would trap it was calculated. The charge of 0 may not be stable at all, since the state at a charge of −1 may lie lower. The level (−2/−4) is where those two charges cross, but the charge −3 may be stable between them, since not every starting structure settled in the search for a distortion that traps its hole. The charge of −2 may not be stable at all, since the state at a charge of −3 may lie lower.", "At a charge of −4, its 6 nearest Se (at first 2.68 Å away) move by under 0.05 Å on average. At a charge of −2, its 6 nearest Se (at first 2.68 Å away) move by up to 0.2 Å outwards and 0.6 Å inwards, and two Se have formed a bond of 2.41 Å. At a charge of 0, one Se atom nearby moves 1.8 Å, and then has 1 Se at 2.41 Å and 1 Zr at 2.69 Å, while 2 other Se atoms move 1.0 to 1.2 Å, and 4 atoms have between them formed 2 Se–Se bonds of 2.41 to 2.52 Å. At a charge of +1, with one unpaired electron and 57% of the atoms' spin on two Se and one Sn, one Se atom nearby moves 1.9 Å, and then has 1 Se at 2.40 Å and 1 Zr at 2.72 Å, while one other Se atom moves 1.2 Å towards the site, and 4 atoms have between them formed 2 Se–Se bonds of 2.40 to 2.52 Å.", "At a charge of +2 it or the atoms near it can rearrange, but the best such structure that was found misses being stable by 0.05 eV where it comes nearest: one Se atom nearby moves 2.1 Å towards the site, and then has 2 Se at 2.41 Å and 1 Zr at 2.91 Å, and 5 atoms have between them formed 3 Se–Se bonds of 2.42 Å.", "These energies put the crystal 82 meV per atom above its competing phases of other formulas, so it is taken as level with them, which narrows the chemical potentials' range or fixes them.", "At a charge of −2 or above, the vacancy's holes can bond the anions around it in many ways. So further starting structures brought those anions together, or moved one towards the empty site. The most promising new structures, if any, were also relaxed in r²SCAN+rVV10, and count where it finds them clearly lower. A still lower one isn't ruled out. Not every starting structure settled in the search for a distortion that traps a hole at a charge of −4, so a lower state at a charge of −3 may have been missed.", "These further numbers aren't settled. With a calculated band mass of 0.41 free-electron masses, a hydrogen-like model would bind the hole at a charge of −1 by under 0.01 eV. With a calculated band mass of 0.41 free-electron masses, a hydrogen-like model would bind the hole at a charge of −3 by roughly 0.035 eV.", "With the Fermi level at the valence-band top, Sn on Zr's site and a distant vacancy of Sn together cost 0.8 eV less, so there this vacancy may turn into such a pair.", "With the Fermi level less than 0.28 eV below the conduction-band bottom its energy is below zero, so it would form until it had pushed the Fermi level back. No growth is in equilibrium with so unstable a crystal. Its own atoms' chemical potentials are on average 0.08 eV higher than those that are used, and one element's may be many times that, which would shift the formation energies, but not the levels.", "At a charge of +4, where it isn't stable, the last carriers may be the band's own, which only so small a cell holds near the defect. The level (+1/0) lies inside r²SCAN's own valence band, and would leave the gap if it moved with that edge to HSE06's. The level (+1/0) lies so near the valence-band top that the charge +1 may not be stable. Only the nearest neighbours are listed, so longer bonds may be left out.", "The remaining notes are on the crystal's structure and ground state.", "At its size, the gap in r²SCAN+rVV10 is typically 20 to 40% too narrow, by our tests, and can be under half the real one."], "on_the_method": {"known_error": "This sort of defect wasn't checked systematically, but donors' levels deeper than 0.1 eV were 0.4 eV from measured ones on average, and anion vacancies' 0.6 eV; formation energies were 0.5 eV off for Schottky and Frenkel pairs, nearly all in halides, and a like calculation of neutral oxygen vacancies was 0.8 eV off."}}, "run_times": {"this_property": ["Our DFT code, r²SCAN single point, 2 runs (13 atoms): 13 s (30 k-points) and 20 s (120 k-points) on 4 vCPUs (Intel Xeon).", "Our DFT code, r²SCAN single point with band energies, 2 runs (13 atoms, 72 k-points): 12 s (bands at 37 k-points) and 16 s (bands at 117 k-points) on 16 vCPUs (AMD EPYC).", "Our DFT code, r²SCAN single point with band energies, 2 runs (13 atoms): 17 s (60 k-points, bands at 4 k-points) and 19 s (72 k-points, bands at 17 k-points) on 4 vCPUs.", "Our DFT code, HSE06 single point with band energies (13 atoms, 48 k-points, bands at 3 k-points): 7.1 min on 16 vCPUs (Intel Xeon).", "Our DFT code, r²SCAN DFPT Γ-point phonons, permittivity and Born charges with their ground state (13 atoms, 72 k-points, 252-point k-mesh for the density and further k-points of its own for the field's response): 5.4 min on 16 vCPUs (Intel Xeon).", "pydefect, finite-size charge corrections, 41 runs: 1 to 4 s each on 4 vCPUs, summing to 1.7 min.", "Its runs, timed or not, include those on the perfect crystal, and any on an element, but not those behind its hull of competing phases."]}}